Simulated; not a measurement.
{"formula": "CaLaZn2Ga2", "space_group": "P-3m1", "property": "optical response and colour of a metal", "method": {"name": "r²SCAN", "program": "dft", "known_error": "In our tests on 21 metals, its reflectance near 633 nm missed the measured one by 4 percentage points in the median, but by 19 to 28 in copper, TiN and AuAl₂, and in an earlier test by 38 in VN."}, "notes": ["The spectrum is that of independent particles, without local fields or spin–orbit coupling. The free electrons' damping isn't calculated, but taken as 0.1 eV. The transitions between bands are smeared by 0.1 eV, and their lifetimes, which would smooth peaks and dips, are left out.", "A reflectance is a flat surface's at normal incidence, and the colour is that of its mirror reflection in daylight. They and ε are means over polarisations. The film is free-standing and has that mean ε, and the sunlight is AM1.5G. The sphere is far smaller than the wavelength, and a value for a range is a mean over photon energy.", "r²SCAN misplaces the f levels of La, so the transitions from or to them are unreliable.", "The lowest plasmon is taken as the first energy at which ε₁ rises through zero with an ε₂ under 2, or under 5 if that zero is sharp. The strongest peak of energy loss can lie far higher. Over 8 eV ε₁ often grazes zero, so the plasmon can be many eV wide, and another zero could have counted. Its energy hasn't been tested against measurement."], "structure": {"cell": {"a": 4.461, "c": 7.753}, "sites": [["Ca", "1a", 0, 0, 0], ["La", "1b", 0, 0, 0.5], ["Zn", "2d", "1/3", "2/3", 0.2372], ["Ga", "2d", "1/3", "2/3", 0.7534]], "relaxed_in": "r²SCAN", "starting_structure": "a calculated one from the Alexandria database"}, "values": {"unscreened_plasma_energy_of_free_electrons_eV": 3.97, "least_unscreened_plasma_energy_over_polarisations_eV": 3.58, "polarisation_of_plasmon_and_onset": "along c", "lowest_plasmon_eV": 12.69, "interband_onset_eV": null, "reflectance_percent": {"450 nm": 47, "550 nm": 54, "633 nm": 57, "650 nm": 57}, "permittivity_at_633_nm": {"ε1": -3.8, "ε2": 17}, "interband_ε2": {"0.5 eV": 36, "0.75 eV": 28, "1 eV": 34, "1.25 eV": 30, "1.5 eV": 23, "2 eV": 17, "3 eV": 9.6, "5 eV": 8.5}, "plasmonic_quality_−ε1/ε2_at_633_nm": 0.22, "colour_CIELAB": {"L*": 79, "a*": 1, "b*": 7, "C*": 7}, "sunlight_absorbed_by_an_opaque_piece_percent": 42, "daylight_through_a_10_nm_film_percent": 30, "width_of_hyperbolic_range_eV": 0.0, "absorption_of_a_small_sphere_in_water_um2_per_um3": {"400 to 700 nm": 22, "700 to 1350 nm": 5.4}, "mean_interband_ε2_from_800_to_2500_nm": 30}, "ground_state": {"method": "r²SCAN", "program": "dft", "energy_above_hull_meV_per_atom": 9, "magnetic_order": "none"}, "notes_on_the_results": {"notes": ["The free electrons' plasma energy is 3.97 eV (3.6 across c and 4.6 along c). The plasmon is given for light polarised along c, where the crystal conducts best. That polarisation's ε₁ first rises through zero at 3.62 eV, but with an ε₂ of 7.0 that is too damped to count as a plasmon. The lowest zero that is sharp, or has little loss, is the plasmon at 12.69 eV.", "Up to 8 eV, the mean ε₂ of the transitions between bands has a local peak of 35 at 1.1 eV. For light polarised along c, the ε₂ of the transitions between bands is already over 1 at 0.3 eV, the lowest energy that is looked at, so no onset is given. A clear window, in which it stays under 1 just above the plasmon, is looked for only where the plasmon lies under 5 eV.", "At 633 nm, depending on the polarisation, it reflects 56% across c and 58% along c, a contrast of 2 points.", "The absorption of a small sphere of it in water has no strong, clear peak between 0.5 and 5 eV, but rises to 67 μm² per μm³ by 5 eV. The sphere's plasmon needs ε₁ near −3.5 and a small ε₂.", "From 3.67 eV to 4.18 eV, ε₁ is negative for one polarisation and positive for another, and that is the widest of several such stretches. But to count as hyperbolic it has to be larger in size than ε₂ in both, and no such range is 0.05 eV wide. Within that stretch it comes nearest at 3.73 eV, where ε is −0.55 + 10i across c and 0.37 + 7.3i along c."]}, "run_times": {"this_property": ["r²SCAN single point with independent-particle optics (6 atoms, 576 k-points, 92 bands, k·p interpolation between the k-points): 59 s on 4 vCPUs (AMD EPYC)."]}}